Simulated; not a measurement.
{"fragment": "SiI4", "formula": "SiI4", "face": "tetragonal MoSi₂(110)", "about": "Part of a network of reactions for the thermal atomic layer deposition of MoSi2 on itself. The slab was cut from the crystal at rev-vdW-DF2's lattice (a = 3.215, c = 7.867 Å), and is 6.8 Å thick, with its lowest 50% of atoms held and Mo and Si outermost. In rev-vdW-DF2 its surface energy is 8% above that of the lowest face that was tried, (112), at chemical potentials midway between those of the film's equilibria with its two neighbouring solids. In rev-vdW-DF2's tests of this slab with Cl, CO and an adatom, a finer k-mesh than the energies' moved an energy of adsorption by up to 0.005 eV (0.2%), a wider cell (where the site was the same) by 0.007 eV (0.3%), and more held layers by 0.04 eV (2.1%), where the percentages are of those energies' mean size. The film is taken to be this form of the crystal, though it may grow in another, or be amorphous.", "method": "Plane-wave PAW DFT. rev-vdW-DF2 made the structures and vibrations, from starts that learned potentials proposed, and r²SCAN+rVV10, optB88-vdW and RPBE are single points on those structures. optB88-vdW is close kin to rev-vdW-DF2, so their agreement shows little, and RPBE has no dispersion, so it binds large fragments too weakly. A star marks what is adsorbed. Each fragment is alone in its cell on a clean face, where a film that grows is crowded and rough. Energies are electronic, with no zero-point energy unless they say so. The slab is Mo28Si56, with its lowest 42 atoms held, in a cell of 1.25 nm² by 25 Å, with a dipole correction. Its k-mesh is 2×2 shifted for structures and 3×3 for energies, which are extrapolated from a Gaussian smearing of 0.2 eV. Each energy had a search for lower electronic states. rev-vdW-DF2's also tested for a magnet, and the other methods have spin only where it found one. Free molecules and solids were relaxed in rev-vdW-DF2 too, in cells and meshes of their own, and each method has one cutoff for them and the slab. Atoms count as bonded within 1.22 times the sum of their covalent radii plus 0.1 Å, and hollows of different stacking aren't told apart. Wavenumbers are with the slab held still, so by the reduced mass the stretch of a bond to one of its atoms is too low, by up to about half where that atom is much the lighter.", "search": "The learned potential PET-MAD relaxed 112 starts, which were made by bringing the free molecule down onto the face, so a form that lies behind a barrier isn't among them. It then tried 96 changes to the lowest. Another learned potential relaxed 144 more starts. DFT relaxed 1 of the proposed structures.", "known_errors": ["Against 9 binding energies of H, O and small molecules on Ru, Rh and Ir, derived from measurements, the mean absolute error was 0.33 eV (29% of the mean size) in rev-vdW-DF2, 0.49 (43%) in r²SCAN+rVV10, 0.33 (29%) in optB88-vdW and 0.29 (25%) in RPBE. In rev-vdW-DF2, all of them were too strong. RPBE's error is mostly that of NH₃ and two alkanes, which it binds too weakly or not at all. In rev-vdW-DF2, 7 differences between them of over 0.2 eV (0.61 on average) were 25% off, and 100% had the right sign. So rev-vdW-DF2 missed our pass mark (0.2 eV and 25%, with differences under 50% off and 85% right in sign). Trends between faces are barely tested. No measured case had a halogen, a precursor or a large ligand, or was on Mo or a compound.", "A random 75 early fragments were searched again, about three times as hard and from another seed. In rev-vdW-DF2 that found a state over 0.1 eV lower (3% of a mean formation energy) in 6 of them, by at most 0.8 eV. The larger ones among them had had about 50 to 65 starts on PET-MAD, where later ones have 112."], "first_starts_that_became_something_else_on_PET-MAD": {"SiI3* + I*": 2}, "adsorption_energy_eV": {"reaction": "SiI4(g) → SiI4*", "rev-vdW-DF2": -3.22, "r²SCAN+rVV10": -3.08, "optB88-vdW": -3.24, "RPBE": -1.49, "range": "1.75 eV, 63% of their mean size (0.16 eV without RPBE)", "signs": "agree"}, "formation_energy_eV": {"reaction": "4 HI(g) + SiH4(g) → SiI4* + 4 H2(g)", "rev-vdW-DF2": -5.89, "r²SCAN+rVV10": -5.84, "optB88-vdW": -5.97, "RPBE": -3.81, "range": "2.16 eV, 40% of their mean size (0.13 eV without RPBE)", "signs": "agree"}, "desorption": {"about": "Whole, by detailed balance with an ideal gas, assuming that every collision sticks with no barrier, on 15 sites a nm². It may react sooner. The adsorbate's atoms vibrate harmonically on a rigid slab, with imaginary modes and those under 50 cm⁻¹ raised to that, which understates the entropy of what is loosely bound.", "°C": [200, 300, 400], "rev-vdW-DF2_zero_point_change_on_adsorbing_eV": -0.0, "free_energy_of_adsorption_at_10_Pa_eV": {"rev-vdW-DF2": [-1.89, -1.62, -1.36], "r²SCAN+rVV10": [-1.74, -1.48, -1.22], "optB88-vdW": [-1.9, -1.63, -1.37], "RPBE": [-0.15, 0.12, 0.38]}, "log10_rate_constant_per_s": {"rev-vdW-DF2": [-16.5, -10.7, -6.7], "r²SCAN+rVV10": [-15.0, -9.5, -5.6], "optB88-vdW": [-16.7, -10.9, -6.8], "RPBE": [2.0, 4.5, 6.3], "range": [18.7, 15.4, 13.1], "range_without_RPBE": [1.7, 1.4, 1.2]}}, "in_rev-vdW-DF2": {"bonded": "I to 1 Mo (×3); Si to 1 Si", "bonds_to_the_slab_Å": {"I1–Mo(s)": [2.82], "Si2–Si(s)": [2.62], "I4–Mo(s)": [2.83], "I5–Mo(s)": [2.82]}, "own_bonds_Å": {"I1–Si2": 2.74, "Si2–I3": 2.56, "Si2–I4": 2.74, "Si2–I5": 2.73}, "bader_charge_e": -0.63, "bader_charges_e": {"I1": -0.33, "Si2": 0.79, "I3": -0.4, "I4": -0.34, "I5": -0.33}, "work_function_eV": {"clean": 4.45, "with_it": 5.04}, "d_band_centre_of_the_bonded_atoms_when_clean_eV": -0.11, "largest_move_of_a_slab_atom_Å": 0.28, "wavenumbers_cm-1": "26 27 30 33 35 66 69 81 94 111 114 118 221 229 312", "structure_Å": "I1 0.00 0.00 2.76; Si2 0.85 -2.60 2.90; I3 0.83 -2.59 5.46; I4 3.54 -3.12 2.79; I5 -0.90 -4.70 2.77; Mo(s) -0.03 -0.08 -0.06; Si(s) 0.80 -2.59 0.28; Mo(s) 3.44 -3.09 -0.04; Mo(s) -0.91 -4.60 -0.05"}, "run_times": ["a search for a fragment's poses with the learned potential PET-MAD (89 atoms): 856 s on 16 vCPUs (Intel Xeon).", "relaxations with a learned potential, and not DFT (89 atoms): 21 s on one shared H100.", "rev-vdW-DF2 relaxation of a slab, 2 runs (84 to 89 atoms): 23 to 46 s each on 16 vCPUs (AMD EPYC).", "rev-vdW-DF2 single point on a slab, with a search for lower electronic states, 3 runs (84 to 89 atoms): 23 to 895 s each on 16 vCPUs (AMD EPYC, Intel Xeon).", "r²SCAN+rVV10 single point on a slab, with a search for lower electronic states, 2 runs (84 to 89 atoms): 89 to 120 s each on 16 vCPUs (AMD EPYC).", "optB88-vdW single point on a slab, with a search for lower electronic states, 2 runs (84 to 89 atoms): 34 to 157 s each on 16 vCPUs (AMD EPYC, Intel Xeon).", "RPBE single point on a slab, with a search for lower electronic states, 2 runs (84 to 89 atoms): 37 to 83 s each on 16 vCPUs (AMD EPYC, Intel Xeon).", "rev-vdW-DF2 force constants of an adsorbate by finite differences in the DFT code (89 atoms): 528 s on 16 vCPUs (Intel Xeon)."]}